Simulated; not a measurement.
{"formula": "GeSi", "crystal": "ordered SiGe", "space_group": "F-43m", "property": "how much a point defect lowers the lattice thermal conductivity", "of": {"defect": "Zn on Si's site", "site": "4c (0.25, 0.25, 0.25)", "charge": 0, "unpaired_electrons": 0, "masses_amu": {"Zn": 65.4, "Si": 28.1}, "1e20_per_cm3_as_percent_of_the_atoms": 0.21}, "method": {"programs": "VASP 6.6.1, with our own scripts for the relaxations and force constants", "steps": ["The defect's spin and starting structure were taken from a separate search of ours in VASP, among several structures.", "The aim was to relax it in r²SCAN in supercells of 64 and 216 sites, and in HSE06 and PBEsol in 64, and to take its force constants from moving the nearby atoms by ±0.02 Å, for its scattering of phonons. The runs have a cutoff of 420 eV and one k-point, away from Γ, but for r²SCAN's relaxation in the small supercell, which has 4 symmetric ones."], "sites_in_the_supercells": {"small": 64, "large": 216}}, "no_result": "Relaxed in r²SCAN, in the small supercell with 4 symmetric k-points, its highest filled level lies only 0.04 eV below the lowest empty one of that spin. Its vibrations would then mix those levels, which force constants don't describe.", "structure": {"host": {"cell_in_Å": {"r²SCAN": {"a": 5.553}, "HSE06": {"a": 5.546}, "PBEsol": {"a": 5.56}}, "sites_in_r²SCAN": [["Ge", "4a", 0.0, 0.0, 0.0], ["Si", "4c", 0.25, 0.25, 0.25]], "starting_structure": "a calculated one from the Materials Project"}}, "run_times": ["r²SCAN relaxation in VASP (64 atoms): 476 s on 32 vCPUs (Intel Xeon)."]}